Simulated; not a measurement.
{"formula": "LaSiP3", "space_group": "P2_1/c", "property": "point defect", "of": {"defect": "Si vacancy"}, "method": {"name": "r²SCAN supercell at one k-point, searched from several starting structures in PBEsol, corrected for its size, and set against HSE06's band edges", "program": "VASP 6.6.1, with our DFT code for the band edges and the permittivity, and pydefect 0.10.1 for the correction"}, "notes": ["Charges from +2 to −2 were calculated, in a supercell of 80 atoms whose images lie 11.4 Å apart. There, at one mean-value k-point, away from Γ, VASP relaxed 20 defect structures with PBEsol, and then, with r²SCAN, the best at each charge that the defect held. A relaxation stops, often at its first step in the second functional, once it is predicted to gain under 4 meV more in the first or 8 meV in the second, and that gain is counted. One that runs out of steps may have up to 50 meV left. The size correction (after Kumagai and Oba) uses a static permittivity of 17.0 to 19.3 by axis.", "Two or more of the vacancy's holes can bond the anions around it in many ways, and the search began from few of those. In our tests on cations' vacancies a wider one lowered some states by over 1 eV, and changed the stable charges of 25 of 38, mostly by adding a positive one low in the gap. So at the charges that hold that many holes the energy may be too high, and a stable charge or a level may be missing or wrong."], "caution": "Some of these results are doubtful; see the notes after them.", "structure": {"cell": {"a": 4.359, "b": 12.88, "c": 7.904, "beta": 93.62}, "sites": [["La", "4e", 0.1724, 0.1876, 0.0402], ["Si", "4e", 0.4724, 0.5542, 0.82], ["P", "4e", 0.1601, 0.058, 0.4555], ["P", "4e", 0.3213, 0.7099, 0.7429], ["P", "4e", 0.3321, 0.526, 0.3986]], "relaxed_in": "r²SCAN", "starting_structure": "a calculated one from the Open Quantum Materials Database"}, "values": {"host_band_gap_eV": 1.27, "stable_charges": [0], "further_charges_may_be_stable": true, "transition_levels": [], "formation_energy_with_fermi_level_at_valence_band_top_eV": {"+2": 1.5, "+1": 1.61, "0": 1.14, "-1": 2.5, "-2": 3.7}, "formation_energy_with_fermi_level_in_mid_gap_eV": 1.14, "growth_for_these_energies": {"favours_the_defect": "most", "chemical_potentials_from_elements_at_0_K_eV": {"Si": -0.4}, "in_equilibrium_with": ["solid LaSi₂P₆ from the Materials Project", "solid LaP₂ from the Materials Project"]}, "opposite_growth": {"chemical_potentials_from_elements_at_0_K_eV": {"Si": -0.03}, "in_equilibrium_with": ["solid LaP from the Materials Project", "solid SiP from the Materials Project"], "adds_to_formation_energy_eV": 0.37}}, "ground_state": {"method": "r²SCAN", "program": "our DFT code", "energy_above_hull_meV_per_atom": 5, "magnetic_order": "none"}, "notes_on_the_results": {"notes": ["Aligned by the mean electrostatic potential, HSE06's valence-band top lies 0.26 eV below r²SCAN's, and its conduction-band bottom 0.04 eV above r²SCAN's, whose gap is 0.97 eV with the supercell's settings. Unless it is said below, a deep level stays put while those edges move, so its depth changes by that edge's shift.", "The defect is neutral at every Fermi level, with no level in the gap. No positive state was found to be stable in the gap (though the crossing (+2/0) lies only 0.18 eV inside the valence band). No negative state was found to be stable in the gap (though the crossing (0/−2) lies only 0.01 eV inside the conduction band).", "At a charge of 0, one P atom nearby moves 2.1 Å, into the empty site, and then has 3 P at 2.15 to 2.28 Å.", "At a charge of −2 it or the atoms near it can rearrange, but the best such structure that was found misses being stable by 0.02 eV where it comes nearest: one P atom nearby moves 1.6 Å towards the site, and then has 2 P at 2.19 to 2.23 Å.", "Much of the conduction-band bottom lies on La, whose 4f levels r²SCAN misplaces, so the defect's levels are less sure than usual.", "At a charge of 0 it has in effect become P on Si's site beside a vacancy of P. No barrier to that change was calculated, so a plain vacancy may persist, with other levels. Only the nearest neighbours are listed, so longer bonds may be left out.", "The remaining notes are on the crystal's structure and ground state.", "The crystal lies 5 meV per atom above another structure of this formula, one from the Materials Project in space group Pna2_1.", "At its size, the gap in r²SCAN is typically 20 to 40% too narrow, by our tests, and can be under half the real one."], "on_the_method": {"known_error": "This sort of defect wasn't checked systematically, but donors' levels deeper than 0.1 eV were 0.4 eV from measured ones on average, and anion vacancies' 0.6 eV; formation energies were 0.5 eV off for Schottky and Frenkel pairs, nearly all in halides, and a like calculation of neutral oxygen vacancies was 0.8 eV off."}}, "run_times": {"this_property": ["Our DFT code, r²SCAN single point (20 atoms, 24 k-points): 12 s on 4 vCPUs (AMD EPYC).", "Our DFT code, HSE06 single point with band energies (20 atoms, 54 k-points, bands at 5 k-points): 4.9 min on 32 vCPUs (AMD EPYC).", "Our DFT code, r²SCAN single point with band energies (20 atoms, 48 k-points, bands at 4 k-points): 16 s on 4 vCPUs (AMD EPYC).", "Our DFT code, r²SCAN DFPT Γ-point phonons, permittivity and Born charges with their ground state (20 atoms, 56 k-points, further k-points of its own for the field's response): 2.0 min on 16 vCPUs (AMD EPYC).", "pydefect, finite-size charge corrections, 20 runs: 2 to 3 s each on 4 vCPUs (AMD EPYC), summing to 53 s.", "Its runs, timed or not, include those on the perfect crystal, and any on an element, but not those behind its hull of competing phases."]}}